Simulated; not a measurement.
{"formula": "Y3ScZn", "space_group": "Cmcm", "property": "magnetic moments under pressure", "method": {"name": "r²SCAN, from cells of slightly less and more volume with the shape and atoms relaxed, at 0 K", "program": "dft", "known_error": "In our tests of r²SCAN on three strongly magnetic metals, the net moment's fall with pressure was within 12% of the measured one in two of them, but three times too small in YFe₂, and in 29 crystals whose d ln m/d ln V was 1 or more, another meta-GGA found no magnetic order in half, and typically differed by a factor of two in the rest."}, "caution": "The crystal's structure or ground state is in some doubt; see the notes after the results.", "structure": {"cell": {"a": 3.569, "b": 28.584, "c": 5.325}, "sites": [["Y", "4c", 0, 0.0449, 0.25], ["Y", "4c", 0, 0.6636, 0.25], ["Y", "4c", 0, 0.8729, 0.25], ["Sc", "4c", 0, 0.2665, 0.25], ["Zn", "4c", 0, 0.4587, 0.25]], "relaxed_in": "r²SCAN", "starting_structure": "a calculated one from the Alexandria database"}, "values": {"log_moment_slope_with_log_volume": 1.03, "hydrostatic_bulk_modulus_GPa": 49.5}, "ground_state": {"method": "r²SCAN", "program": "dft", "energy_above_hull_meV_per_atom": 59, "magnetic_order": "antiferromagnetic"}, "notes_on_the_results": {"notes": ["With 2% less and more volume (steps of 0.02 in ln V), and the shape and atoms relaxed, in the same magnetic order, the pressure changes by +1.02 and −0.96 GPa, which is a bulk modulus of 49.5 GPa. Each 1% of volume changes a by 0.30%, b by 0.32% and c by 0.38%.", "The integral of the spin density's size, which is 0.21 μB per atom, changes by −1.98% when squeezed and by +2.12% when stretched, so d ln m/d ln V is 1.03.", "The remaining notes are on the crystal's structure and ground state.", "DFT often gives a metal weak moments that the real one lacks, so this one's may not be real.", "In its magnetic order, a distortion shifts atoms by up to 0.02 Å, which is averaged out in the structure that is given."]}, "run_times": {"this_property": ["r²SCAN relaxation in a fixed cell, 7 runs (20 atoms, 225 k-points, spin-polarised): from 66 s (1 step) to 7.0 min (4 steps) on 16 vCPUs, summing to 27 min."]}}